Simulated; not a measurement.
{"formula": "Ag3TeS", "space_group": "P-1", "property": "relaxed structure and formation energy", "method": {"name": "r²SCAN", "program": "dft", "known_error": "On compounds other than oxides and halides in our tests, it missed measured formation enthalpies by 0.06 eV per atom and volumes by 1.6% on average. Its competing phases and elements may have used any of our builds. Put on one zero, their energies agreed within 0.13 meV per atom in nine of ten, but about one magnetic run in fifty ended in another state."}, "notes": ["The values with spin–orbit coupling rest on a further run, with no atom moved. All the others leave it out.", "The hull is built from a list of measured and predicted phases of these elements, in the same method. Most of those were relaxed by a learned potential and then loosely by DFT, which in a few left the potential's cell as it was.", "In our tests the cohesive energies of 22 transition metals missed by 0.4 eV per atom on average, and a compound carries its elements' errors in proportion.", "The states at the Fermi level are averaged over about 0.1 eV.", "A label such as Ag1 counts that element's sites, in the structure's order.", "The formation energy is relative to fcc Ag, trigonal Te and orthorhombic S₈.", "Our list of phases has no other structure of this formula, so none was compared."], "structure": {"cell": {"a": 5.911, "b": 6.829, "c": 7.213, "alpha": 61.17, "beta": 68.93, "gamma": 67.27}, "sites": [["Ag", "2i", 0.0718, 0.2389, 0.1248], ["Ag", "2i", 0.1205, 0.1809, 0.6025], ["Ag", "2i", 0.3848, 0.8637, 0.9666], ["Te", "2i", 0.36, 0.8584, 0.4176], ["S", "2i", 0.1334, 0.5812, 0.184]], "relaxed_in": "r²SCAN", "before_relaxation": {"source": "a calculated one from the Alexandria database", "space_group": "P-1", "cell": {"a": 5.931, "b": 6.894, "c": 7.166, "alpha": 62.18, "beta": 70.01, "gamma": 68.44}, "sites": [["Ag", "2i", 0.0694, 0.2435, 0.1292], ["Ag", "2i", 0.1239, 0.1794, 0.5977], ["Ag", "2i", 0.3824, 0.8626, 0.9696], ["Te", "2i", 0.3629, 0.8598, 0.4116], ["S", "2i", 0.1281, 0.5862, 0.1868]]}}, "values": {"formation_energy_eV_per_atom": -0.048, "energy_above_hull_meV_per_atom": 59, "cohesive_energy_eV_per_atom": 2.81, "band_gap_eV": 0.0, "states_at_fermi_level_per_eV_per_atom": 0.25, "unenhanced_sommerfeld_coefficient_mJ_per_K2_per_mol_of_atoms": 0.6, "density_g_per_cm3": 6.98, "volume_Å3_per_atom": 22.98, "magnetic_order": "none", "formation_energy_with_spin_orbit_eV_per_atom": -0.045, "band_gap_with_spin_orbit_eV": 0.0, "states_at_fermi_level_with_spin_orbit_per_eV_per_atom": 0.26, "dimensions_of_bonding": 3, "is_polar": false, "nearest_neighbours_Å": {"Ag–S": 2.45, "Ag–Te": 2.77}, "neighbours": {"Ag1": "2 S at 2.47 and 2.74 Å, 2 Te at 2.83 and 3.31 Å and 4 Ag at 2.90 to 3.04 Å", "Ag2": "2 S at 2.48 and 2.94 Å, 3 Te (1 at 2.77, 1 at 2.93 and 1 at 3.01 Å) and 2 Ag at 2.98 Å", "Ag3": "1 S at 2.45 Å, 2 Te at 2.77 and 3.19 Å and 4 Ag at 2.90 to 2.99 Å", "Te": "7 Ag at 2.77 to 3.31 Å", "S": "5 Ag at 2.45 to 2.94 Å"}, "lowest_mixture_of_other_formulas": [{"formula": "Ag2Te", "space_group": "P2_1/c", "share_of_atoms": 0.5, "formation_energy_eV_per_atom": -0.103, "structure_is_from": "our own calculations"}, {"formula": "Ag2S", "space_group": "Cmcm", "share_of_atoms": 0.3, "formation_energy_eV_per_atom": -0.125, "structure_is_from": "the Materials Project"}, {"formula": "Ag2TeS3", "space_group": "Cc", "share_of_atoms": 0.2, "formation_energy_eV_per_atom": -0.09, "structure_is_from": "the Materials Project"}], "energy_above_that_mixture_meV_per_atom": 59}, "notes_on_the_results": {"notes": ["DFT reaches this structure both by itself and after a learned potential has taken the relaxation's first steps. No distortion of lower symmetry was looked for, except any that an order of spins or orbitals brings, so the crystal may be unstable against one.", "Through its 2 Te and 2 S, Ag1 shares a face with 1 Ag, edges with 3 Ag, and corners with 11 Ag (Ag–Te/S–Ag 59 to 154°). Through its 3 Te and 2 S, Ag2 shares a face with 1 Ag, edges with 5 Ag, and corners with 13 Ag (Ag–Te/S–Ag 63 to 167°). Through its 2 Te and 1 S, Ag3 shares edges with 2 Ag, and corners with 12 Ag (Ag–Te/S–Ag 59 to 154°).", "No lower state came from starting with parallel spins.", "Its electrons could fill whole bands, but these overlap the next by at least 1.16 eV."]}, "run_times": {"relaxation_and_ground_state": ["The learned potential PET-MAD, first guess at the structure, which DFT may not use (10 atoms): 11 s on 4 vCPUs (AMD EPYC).", "r²SCAN single point, 6 runs (10 atoms): from 12 s (48 k-points, spin-polarised) to 76 s (441 k-points) on 4 vCPUs, summing to 3.0 min.", "r²SCAN relaxation, 2 runs (10 atoms): 14 s (72 k-points, 6 steps) and 25 s (175 k-points, 10 steps) on 16 vCPUs.", "r²SCAN relaxation (10 atoms, 210 k-points, 2 steps): 85 s on 4 vCPUs (Intel Xeon Platinum 8488C).", "r²SCAN single point with band energies (10 atoms, 216 k-points, bands at 544 k-points): 51 s on 4 vCPUs (AMD EPYC 9R45).", "r²SCAN single point with density of states (10 atoms, 80 k-points, 640-point k-mesh for the density of states): 17 s on 4 vCPUs (AMD EPYC 9R45).", "r²SCAN+SOC single point with density of states (10 atoms, 80 k-points, 640-point k-mesh for the density of states): 42 s on 16 vCPUs (AMD EPYC).", "Together these used 45 vCPU-minutes."]}}